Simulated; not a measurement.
{"formula": "MgCO3", "space_group": "R-3c", "property": "relaxed structure and ground state", "method": {"name": "vdW-DF3-opt2", "program": "VASP 6.6.1", "in_general": "The crystal is relaxed with density functional theory in VASP, a plane-wave PAW code, using vdW-DF3-opt2, a nonlocal van der Waals functional, with spin. DFT starts from a learned potential's guess (PET-MAD or PET-OMat) where that lies near the starting structure, and from the starting structure too where the guess goes far. A few collinear magnetic orders are tried wherever a moment survives, and the relaxation keeps the starting symmetry unless such an order lowers it. All this is at 0 K, for perfectly ordered crystals, without zero-point energy, spin–orbit coupling or a Hubbard U. VASP gives the energies, forces and stresses, and our own optimiser moves the atoms and the cell, with the stress corrected for the finite cutoff."}, "structure": {"cell": {"a": 4.657, "c": 14.94}, "sites": [["Mg", "6b", 0, 0, 0], ["C", "6a", 0, 0, 0.25], ["O", "18e", 0.2776, 0, 0.25]], "relaxed_in": "vdW-DF3-opt2", "starting_structure": "a measured one from the Crystallography Open Database", "before_relaxation": {"space_group": "R-3c", "cell": {"a": 4.635, "c": 15.019}, "sites": [["Mg", "6b", 0, 0, 0], ["C", "6a", 0, 0, 0.25], ["O", "18e", 0.2778, 0, 0.25]]}}, "values": {"volume_Å3_per_atom": 9.35, "density_g_per_cm3": 2.99, "formation_energy_eV_per_atom": -2.206, "band_gap_eV": 5.02, "least_direct_gap_eV": 5.62, "magnetic_order": "none"}, "measured": ["Measured at 297 K: a = 4.635 Å and c = 15.019 Å (Markgraf and Reeder, American Mineralogist 70, 590, 1985; COD 9000971). The relaxed volume is 0.4% larger. In the measured cell, the relaxed fractional coordinates put every atom within 0.01 Å of its measured place."], "notes_on_the_results": {"notes": ["Relaxed MgCO₃: space group R-3c, 10 atoms in the primitive cell, 9.35 Å³ per atom, 2.99 g/cm³", "Neighbours: Mg has 6 O at 2.10 Å [MgO₆ octahedron]. C has 3 O at 1.29 Å. O has 1 C at 1.29 Å and 2 Mg at 2.10 Å. The shortest Mg–Mg distance is 3.66 Å.", "Formation energy: −2.206 eV per atom, from hcp Mg (space group P6_3/mmc), graphite (space group P6_3/mmc) and O₂ molecules.", "Magnetism: no moments survive from a start with parallel spins.", "Band gap (vdW-DF3-opt2): 5.02 eV, indirect, from a point near k = (0.31, 0.31, 0) to a point near k = (0, 0, 1.03). The least direct gap is 5.62 eV, at a point near k = (0.02, 0.02, 0.67). Here k is in the reciprocal axes of the conventional cell."]}, "run_times": {"this_calculation": ["VASP, vdW-DF3-opt2 single point, 2 runs (10 atoms): 20 s (4×4×4 k-mesh, spin-polarised, light settings) and 40 s (245 k-points) on 16 vCPUs.", "The learned potential PET-OMat, finite-difference Hessian to precondition DFT's relaxation (10 atoms): 9 s on 4 vCPUs (AMD EPYC).", "VASP, vdW-DF3-opt2 relaxation (10 atoms, 4×4×4 k-mesh, 3 steps): 48 s on 16 vCPUs (AMD EPYC).", "VASP, vdW-DF3-opt2 single point with band energies (10 atoms, 100 k-points, bands at 132 k-points): 73 s on 16 vCPUs (Intel Xeon).", "Together these used 49 vCPU-minutes."]}}